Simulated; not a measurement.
{"formula": "Na4FeO3", "space_group": "Cc", "property": "infrared spectrum", "method": {"name": "r²SCAN+U (U = 2.5 eV on Fe), from the harmonic vibrations at Γ and the Born charges, with those charges from Berry phases, and with the electronic permittivity in HSE06", "program": "dft", "known_error": "In our tests of r²SCAN on 200 measured infrared and Raman lines of 41 crystals, half of the frequencies were within 1.6% and nine in ten within 7%, soft ones worst, but no intensity was compared with a measurement; none of those tests was on a magnet."}, "notes": ["In our tests HSE06's electronic permittivity was 5% below the measured one in MnO, and 7 to 25% below PBEsol+U's in four oxides.", "By symmetry, the optical modes are 22A′ + 23A″, seen in both Raman and infrared spectra.", "Only a few kinds of bond are examined in naming a mode's motion, so it may also stretch others.", "The magnetic order has less symmetry than the atoms, and the modes are averaged over its domains, so any splitting that it causes is left out.", "The lines are at their harmonic, transverse frequencies. Stability away from Γ wasn't calculated. Intensities are areas, averaged over directions and for a mole of the formula as it's written. A relative one has the largest as 100. Brackets give the direction of the field that is absorbed. Only the main shares of the kinetic energy are given.", "The remaining notes are on the crystal's structure and ground state.", "In our tests on oxides, the gap in r²SCAN with a U missed measured ones by 0.5 eV on average, and was about as often too wide as too narrow.", "r²SCAN+U can choose the wrong magnetic order, or give one to a crystal that really has none."], "caution": "Some of these results are doubtful; see the notes after them.", "values": {"infrared_active_lines": 45, "strongest_line_cm-1": 536, "its_intensity_km_per_mol": 477, "total_intensity_km_per_mol": 2454, "highest_polar_longitudinal_frequency_cm-1": 647, "lines": [{"frequency_cm-1": 68, "symmetry": "A″ (∥ b)", "relative_intensity": 4, "raman_active": true, "kinetic_energy": "Na 92%"}, {"frequency_cm-1": 101, "symmetry": "A′ (⊥ b)", "relative_intensity": 13, "raman_active": true, "kinetic_energy": "Na 42%, Fe 38%, O 20%"}, {"frequency_cm-1": 108, "symmetry": "A″ (∥ b)", "relative_intensity": 3, "raman_active": true, "kinetic_energy": "Fe 48%, Na 28%, O 24%", "motion": "shifts FeO₃ groups"}, {"frequency_cm-1": 117, "symmetry": "A′ (⊥ b)", "relative_intensity": 9, "raman_active": true, "kinetic_energy": "Na 88%"}, {"frequency_cm-1": 124, "symmetry": "A′ (⊥ b)", "relative_intensity": 3, "raman_active": true, "kinetic_energy": "Na 61%, Fe 26%"}, {"frequency_cm-1": 133, "symmetry": "A″ (∥ b)", "relative_intensity": 0, "raman_active": true, "kinetic_energy": "Na 81%"}, {"frequency_cm-1": 134, "symmetry": "A″ (∥ b)", "relative_intensity": 4, "raman_active": true, "kinetic_energy": "Na 55%, Fe 33%"}, {"frequency_cm-1": 141, "symmetry": "A′ (⊥ b)", "relative_intensity": 0, "raman_active": true, "kinetic_energy": "Na 80%, O 17%"}, {"frequency_cm-1": 147, "symmetry": "A′ (⊥ b)", "relative_intensity": 0, "raman_active": true, "kinetic_energy": "Na 81%"}, {"frequency_cm-1": 162, "symmetry": "A″ (∥ b)", "relative_intensity": 0, "raman_active": true, "kinetic_energy": "Fe 49%, Na 41%"}, {"frequency_cm-1": 169, "symmetry": "A″ (∥ b)", "relative_intensity": 0, "raman_active": true, "kinetic_energy": "Na 72%, Fe 20%"}, {"frequency_cm-1": 170, "symmetry": "A′ (⊥ b)", "relative_intensity": 2, "raman_active": true, "kinetic_energy": "Na 56%, O 36%"}, {"frequency_cm-1": 184, "symmetry": "A″ (∥ b)", "relative_intensity": 0, "raman_active": true, "kinetic_energy": "Na 77%, O 18%"}, {"frequency_cm-1": 191, "symmetry": "A′ (⊥ b)", "relative_intensity": 0, "raman_active": true, "kinetic_energy": "Na 65%, O 30%"}, {"frequency_cm-1": 194, "symmetry": "A′ (⊥ b)", "relative_intensity": 8, "raman_active": true, "kinetic_energy": "Na 66%, Fe 30%"}, {"frequency_cm-1": 195, "symmetry": "A″ (∥ b)", "relative_intensity": 0, "raman_active": true, "kinetic_energy": "Na 85%"}, {"frequency_cm-1": 199, "symmetry": "A″ (∥ b)", "relative_intensity": 0, "raman_active": true, "kinetic_energy": "Na 84%"}, {"frequency_cm-1": 202, "symmetry": "A′ (⊥ b)", "relative_intensity": 3, "raman_active": true, "kinetic_energy": "Na 50%, Fe 33%, O 18%"}, {"frequency_cm-1": 212, "symmetry": "A″ (∥ b)", "relative_intensity": 0, "raman_active": true, "kinetic_energy": "Na 78%, O 15%"}, {"frequency_cm-1": 215, "symmetry": "A′ (⊥ b)", "relative_intensity": 6, "raman_active": true, "kinetic_energy": "Na 86%"}, {"frequency_cm-1": 237, "symmetry": "A″ (∥ b)", "relative_intensity": 0, "raman_active": true, "kinetic_energy": "Na 66%, O 30%"}, {"frequency_cm-1": 239, "symmetry": "A″ (∥ b)", "relative_intensity": 3, "raman_active": true, "kinetic_energy": "Na 70%, O 19%"}, {"frequency_cm-1": 244, "symmetry": "A″ (∥ b)", "relative_intensity": 0, "raman_active": true, "kinetic_energy": "Na 62%, O 30%"}, {"frequency_cm-1": 245, "symmetry": "A′ (⊥ b)", "relative_intensity": 2, "raman_active": true, "kinetic_energy": "Na 80%"}, {"frequency_cm-1": 260, "symmetry": "A′ (⊥ b)", "relative_intensity": 14, "raman_active": true, "kinetic_energy": "Na 60%, O 34%"}, {"frequency_cm-1": 267, "symmetry": "A′ (⊥ b)", "relative_intensity": 10, "raman_active": true, "kinetic_energy": "Na 76%"}, {"frequency_cm-1": 273, "symmetry": "A′ (⊥ b)", "relative_intensity": 13, "raman_active": true, "kinetic_energy": "Na 56%, O 44%"}, {"frequency_cm-1": 276, "symmetry": "A″ (∥ b)", "relative_intensity": 0, "raman_active": true, "kinetic_energy": "Na 82%, O 16%"}, {"frequency_cm-1": 303, "symmetry": "A″ (∥ b)", "relative_intensity": 11, "raman_active": true, "kinetic_energy": "O 64%, Na 33%"}, {"frequency_cm-1": 309, "symmetry": "A″ (∥ b)", "relative_intensity": 15, "raman_active": true, "kinetic_energy": "Na 50%, O 49%"}, {"frequency_cm-1": 310, "symmetry": "A′ (⊥ b)", "relative_intensity": 15, "raman_active": true, "kinetic_energy": "O 70%, Na 29%"}, {"frequency_cm-1": 317, "symmetry": "A′ (⊥ b)", "relative_intensity": 0, "raman_active": true, "kinetic_energy": "O 52%, Na 47%"}, {"frequency_cm-1": 324, "symmetry": "A″ (∥ b)", "relative_intensity": 5, "raman_active": true, "kinetic_energy": "O 86%"}, {"frequency_cm-1": 325, "symmetry": "A′ (⊥ b)", "relative_intensity": 41, "raman_active": true, "kinetic_energy": "O 72%, Na 25%"}, {"frequency_cm-1": 336, "symmetry": "A″ (∥ b)", "relative_intensity": 7, "raman_active": true, "kinetic_energy": "O 63%, Na 35%"}, {"frequency_cm-1": 344, "symmetry": "A″ (∥ b)", "relative_intensity": 34, "raman_active": true, "kinetic_energy": "O 79%, Na 20%"}, {"frequency_cm-1": 353, "symmetry": "A′ (⊥ b)", "relative_intensity": 6, "raman_active": true, "kinetic_energy": "O 68%, Na 32%"}, {"frequency_cm-1": 374, "symmetry": "A′ (⊥ b)", "relative_intensity": 43, "raman_active": true, "kinetic_energy": "O 67%, Na 26%", "motion": "bends FeO₃ groups"}, {"frequency_cm-1": 393, "symmetry": "A″ (∥ b)", "relative_intensity": 0, "raman_active": true, "kinetic_energy": "O 71%, Na 26%", "motion": "bends FeO₃ groups"}, {"frequency_cm-1": 530, "symmetry": "A′ (⊥ b)", "relative_intensity": 33, "raman_active": true, "kinetic_energy": "O 80%, Fe 19%", "motion": "stretches Fe–O antisymmetrically"}, {"frequency_cm-1": 536, "symmetry": "A″ (∥ b)", "relative_intensity": 100, "raman_active": true, "kinetic_energy": "O 79%, Fe 20%", "motion": "stretches Fe–O antisymmetrically"}, {"frequency_cm-1": 562, "symmetry": "A′ (⊥ b)", "relative_intensity": 98, "raman_active": true, "kinetic_energy": "O 73%, Fe 27%", "motion": "stretches Fe–O antisymmetrically"}, {"frequency_cm-1": 573, "symmetry": "A″ (∥ b)", "relative_intensity": 0, "raman_active": true, "kinetic_energy": "O 94%", "motion": "stretches Fe–O"}, {"frequency_cm-1": 579, "symmetry": "A′ (⊥ b)", "relative_intensity": 2, "raman_active": true, "kinetic_energy": "O 99%", "motion": "stretches Fe–O symmetrically"}, {"frequency_cm-1": 584, "symmetry": "A″ (∥ b)", "relative_intensity": 5, "raman_active": true, "kinetic_energy": "O 79%, Fe 20%", "motion": "stretches Fe–O antisymmetrically"}]}, "structure": {"cell": {"a": 10.924, "b": 5.774, "c": 8.154, "beta": 113.62}, "sites": [["Na", "4a", 0, 0.1558, 0], ["Na", "4a", 0.0754, 0.2884, 0.6844], ["Na", "4a", 0.174, 0.1604, 0.4002], ["Na", "4a", 0.2698, 0.3377, 0.086], ["Fe", "4a", 0.4032, 0.148, 0.7851], ["O", "4a", 0.0673, 0.4989, 0.9254], ["O", "4a", 0.2331, 0.0105, 0.6881], ["O", "4a", 0.4468, 0.4499, 0.7367]], "relaxed_in": "r²SCAN+U (U = 2.5 eV on Fe)", "starting_structure": "a calculated one from the Materials Project"}, "ground_state": {"method": "r²SCAN+U", "program": "dft", "energy_above_hull_meV_per_atom": 0, "magnetic_order": "antiferromagnetic"}, "notes_on_the_results": {"notes": ["The second strongest line, at 562 cm⁻¹, is 98% as strong as the strongest, so a small error could make them change places.", "The Born charges, as means over directions and each element's atoms, are 1.01 for Na, 1.10 for Fe and −1.71 for O. A line's dipole needn't follow from the mean Born charges, since their principal values run from −0.60 to 2.09 for Fe and from −2.56 to −1.06 for O.", "The remaining notes are on the crystal's structure and ground state.", "The lowest calculated mixture of competing phases rests on the fitted energy of Fe, with which that metal's compounds are usually off by 0.1 eV for each of its atoms, and seldom by over 0.3. Alloys and other metal-rich compounds of Fe are left out in r²SCAN+U, and one of them might lower the mixture."]}, "run_times": {"this_property": ["r²SCAN+U finite-difference Γ-point phonons with their ground state (32 atoms, 40 k-points, spin-polarised): 94 min on 16 vCPUs (Intel Xeon).", "r²SCAN+U single point with Berry-phase polarisation, 97 runs (32 atoms, 60 k-points, spin-polarised): 28 s to 4.6 min each on 16 vCPUs, summing to 1.8 h.", "HSE06 single point (32 atoms, 12 k-points, spin-polarised): 6.2 min on 16 vCPUs (AMD EPYC).", "HSE06 DFPT permittivity and Born charges with their ground state (32 atoms, 12 k-points, further k-points of its own for the field's response, spin-polarised): 14 min on 32 vCPUs (Intel Xeon).", "Together these used 63 vCPU-hours."]}}